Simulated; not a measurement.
{"formula": "SrO", "space_group": "Fm-3m", "property": "the optical frequencies, with the atoms that move in each", "method": {"name": "lattice dynamics at Γ, starting from the crystal as relaxed in optB88-vdW", "program": "VASP 6.6.1", "run_in": "optB88-vdW", "as_run": ["VASP calculated the vibrations at Γ from displacements in optB88-vdW, for the relaxed crystal."], "in_general": "The harmonic frequencies at the zone centre of the primitive cell are calculated in the ground state's own method and magnetic order, for a metal or an insulator. They leave out the longitudinal shift, anharmonicity and the rest of the zone, so they can't show that a crystal is stable. Against 15 or more crystals' measurements, r²SCAN's and HSE06's highest frequency was typically 2 or 3% off, more if soft. Our DFT code gives the force constants, or VASP the forces on displaced atoms, from which our own scripts take them. The scripts impose the crystal's symmetry and the acoustic sum rule, and find the modes."}, "notes": ["VASP calculated the vibrations at Γ from displacements in optB88-vdW, for the relaxed crystal."], "structure": {"cell": {"a": 5.165}, "sites": [["Sr", "4a", 0, 0, 0], ["O", "4b", 0.5, 0.5, 0.5]], "relaxed_in": "optB88-vdW", "starting_structure": "a measured one from the Crystallography Open Database"}, "values": {"lowest_optical_vibration_at_Γ_in_cm⁻¹": 213, "highest_vibration_at_Γ_without_the_longitudinal_shift_in_cm⁻¹": 213}, "notes_on_the_results": {"notes": ["Optical vibrations at Γ in cm⁻¹: 213 (×3). Its kinetic energy is 85% O and 15% Sr. In a polar crystal these are the transverse frequencies.", "Each element's frequency in cm⁻¹, if one of its atoms moved in every primitive cell, all in step, with the other atoms held, as a root mean square over sites and directions: Sr 84 and O 196. That leaves out the forces between an atom and its own copies, the nearest 3.7 Å away, so an atom that moved alone could be far faster. The root mean square of all the frequencies at Γ, with the three acoustic ones as zero, is 151 cm⁻¹."]}, "run_times": {"this_calculation": ["VASP, optB88-vdW forces in one displaced cell for Γ phonons, 2 runs (2 atoms, 7×7×7 k-mesh): 21 to 25 s each on 16 vCPUs (AMD EPYC)."]}}